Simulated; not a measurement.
{"formula": "MgRh2Sb", "space_group": "Fm-3m", "property": "Bader charges", "method": {"name": "r²SCAN, with Bader's analysis of the density", "program": "our DFT code", "known_error": "In our tests on over 100 crystals, our DFT code's and VASP's mean charges of an element differed by 0.01 e in the median, and by about 0.3 e at most, in perchlorates, where our DFT code's match a calculation with all the electrons."}, "notes": ["A Bader charge is not an oxidation state: in a salt it's usually smaller, and in an alloy it also counts how the atoms share the space.", "Our own script averages the atoms' charges, and gives any maximum of the density on a bond between two like atoms of a non-metal or metalloid to those atoms.", "Electrons between the atoms, as in an electride, count as an atom's unless the density has a maximum there.", "The values leave out spin–orbit coupling.", "The remaining notes are on the crystal's structure and ground state.", "The magnetic orders were compared without spin–orbit coupling, which is strong on Rh, and can change which is lowest."], "caution": "The crystal's structure or ground state is in some doubt; see the notes after the results.", "structure": {"cell": {"a": 6.31}, "sites": [["Mg", "4a", 0, 0, 0], ["Rh", "8c", 0.25, 0.25, 0.25], ["Sb", "4b", 0.5, 0.5, 0.5]], "relaxed_in": "r²SCAN", "starting_structure": "a calculated one from the Materials Project"}, "values": {"mean_charges_e": {"Mg": 1.62, "Rh": -0.94, "Sb": 0.25}, "mean_basin_volumes_Å3": {"Mg": 5.1, "Rh": 19.6, "Sb": 18.5}}, "ground_state": {"method": "r²SCAN", "program": "our DFT code", "energy_above_hull_meV_per_atom": 67, "magnetic_order": "ferromagnetic"}, "notes_on_the_results": {"notes": ["The remaining notes are on the crystal's structure and ground state.", "Another structure of this formula, one from Alexandria in space group I4/mmm, lies 22 meV per atom below the crystal.", "DFT often gives a metal weak moments that the real one lacks, so this one's may not be real."]}, "run_times": {"this_property": ["Our DFT code, r²SCAN single point with Bader charges (4 atoms, 15×15×15 k-mesh, spin-polarised): 25 s on 4 vCPUs (AMD EPYC)."]}}